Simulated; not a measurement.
{"material": "amorphous BaSiO₃ on SiGe", "family": "amorphous insulators on silicon, germanium and other cubic channels", "design": {"channel": "SiGe", "host": "Ba", "guest": "Si", "share": 0.5, "nitrogen": 0}, "what": "one periodic stack of amorphous BaSiO₃ and SiGe(001), with two interfaces", "formula": "Ba24Ge44O88Si68", "method": "A stack is periodic, with two abrupt interfaces on SiGe(001), and has no native oxide, interlayer, hydrogen or fixed charge. The insulator has just enough extra anions to take the electrons of the faces' cut bonds. The channel is an unstrained, ordered cell of eight atoms, and not a random alloy. The insulator was melted and quenched between the faces by the learned potential PET-MAD, with every mass set to 25 u, under restraints that keep the channel whole, its back bonds free of anions, the anions apart and the film unpolarised. Then r²SCAN relaxed it for up to about eight steps at one k-point, with the channel's inner planes held, and lined up the two sides by the potentials at their atoms. The insulator's edges are medians over 6 cells of the glass alone, which PET-MAD quenched and r²SCAN relaxed. They are from PBE0 with 1/ε∞ of exact exchange, in one snapshot of PET-MAD's zero-point and 300 K vibrations. The channel's edges are HSE06's at r²SCAN's lattice, with the valence edge raised as spin–orbit coupling raises r²SCAN's. The code is our DFT code, but for the channel's lattice and spin–orbit shift and the glass's ε∞, which are VASP's.", "check_against_measurements": {"summary": "This method failed its check, against internal photoemission from one group on 12 channels and photoemission from seven groups on silicon. Between channels, a change in the insulator's conduction edge over the channel's valence edge was 0.68 eV off (root mean square), where 0.5 was allowed and predicting no change gives 0.70. A change of insulator was 0.69 eV off for electrons, against 0.64, and 0.87 for holes, against 0.92. Without silica, both were about twice as far off as predicting no change. Against internal photoemission, the conduction edges of insulators other than silica lay 0.5 eV too low on silicon, on average, and 0.5 eV too high on germanium. Barriers for holes were 0.7 eV too high on average, and Al₂O₃'s and HfO₂'s on silicon 0.9 to 2.3 eV too high. Nine of the alloy channels weren't compared, SiGe among them. The channel's gap, which the barrier for electrons subtracts, is unchecked, as are the density, the permittivity and the bonds.", "properties": {}}, "caveats": ["The potential feels no long-range field, and it sets where the ions near the interface end up, and so the interface's dipole. Melting eight pairs again in r²SCAN moved their mean barriers by up to 0.7 eV, and the standard errors leave that out.", "A stack has a gap if r²SCAN gives it over 0.3 eV at its one k-point. The others are averaged in, and the mean is unsound if they are the majority.", "By our own rule, a cell is partly crystallised if its cations' strongest Bragg peak is over half a perfect crystal's. Glassy ones have 0.15 to 0.4 of it, and some lie between.", "The hybrid's gaps of these glasses can miss those of real films by about 2 eV either way. Silica's is 9.9 eV against a measured 8.9 (Afanas'ev and Stesmans, 2000)."], "this_stack": {"electron_barrier_ev": 2.134, "hole_barrier_ev": 3.89, "r2scan_gap_at_one_k_point_ev": 0.302}, "mean_of_all_stacks": {"electron_barrier_ev": 2.45, "hole_barrier_ev": 3.574, "percent_with_a_gap": 60.0}, "partly_crystallised": false, "strongest_bragg_peak_of_the_cations": 0.197, "mean_atom_of_the_channel_faces": {"bonds_to_insulator_anions": 2.0, "bonds_to_insulator_cations": 0.0, "bonds_along_the_face": 0.0, "share_with_under_four_bonds": 0.062}, "largest_force_left_ev_angstrom": 1.496, "quench_ps": 13.8, "structure_from_learned_potential": {"lattice_angstrom": [[11.106, 0.0, 0.0], [0.0, 11.106, 0.0], [0.0, 0.0, 34.743]], "sites_fractional": [["Si", 0.0151, 0.9809, 0.4017], ["Ge", 0.2894, 0.2922, 0.3957], ["Si", 0.9771, 0.4875, 0.4037], ["Ge", 0.272, 0.746, 0.3956], ["Si", 0.4725, 0.9697, 0.4033], ["Ge", 0.7721, 0.274, 0.4046], ["Si", 0.5046, 0.4961, 0.3922], ["Ge", 0.6964, 0.7182, 0.3976], ["Si", 0.1189, 0.3837, 0.3627], ["Ge", 0.3883, 0.124, 0.3609], ["Si", 0.126, 0.8649, 0.3584], ["Ge", 0.3854, 0.62, 0.3536], ["Si", 0.6303, 0.3669, 0.3583], ["Ge", 0.8885, 0.1229, 0.3663], ["Si", 0.6066, 0.8745, 0.3593], ["Ge", 0.8748, 0.6273, 0.3625], ["Si", 0.0048, 0.2487, 0.3223], ["Ge", 0.2473, 0.003, 0.3209], ["Si", 0.9993, 0.7476, 0.32], ["Ge", 0.2423, 0.4997, 0.3192], ["Si", 0.5054, 0.2476, 0.3192], ["Ge", 0.7492, 0.003, 0.3235], ["Si", 0.503, 0.7511, 0.3166], ["Ge", 0.7497, 0.5016, 0.3202], ["Si", 0.1223, 0.125, 0.2797], ["Ge", 0.3778, 0.375, 0.2797], ["Si", 0.1223, 0.625, 0.2797], ["Ge", 0.3778, 0.875, 0.2797], ["Si", 0.6223, 0.125, 0.2797], ["Ge", 0.8778, 0.375, 0.2797], ["Si", 0.6223, 0.625, 0.2797], ["Ge", 0.8778, 0.875, 0.2797], ["Si", 0.0027, 0.0, 0.2397], ["Ge", 0.2472, 0.25, 0.2397], ["Si", 0.0027, 0.5, 0.2397], ["Ge", 0.2472, 0.75, 0.2397], ["Si", 0.5027, 0.0, 0.2397], ["Ge", 0.7472, 0.25, 0.2397], ["Si", 0.5027, 0.5, 0.2397], ["Ge", 0.7472, 0.75, 0.2397], ["Si", 0.1223, 0.375, 0.1998], ["Ge", 0.3778, 0.125, 0.1998], ["Si", 0.1223, 0.875, 0.1998], ["Ge", 0.3778, 0.625, 0.1998], ["Si", 0.6223, 0.375, 0.1998], ["Ge", 0.8778, 0.125, 0.1998], ["Si", 0.6223, 0.875, 0.1998], ["Ge", 0.8778, 0.625, 0.1998], ["Si", 0.0027, 0.25, 0.1598], ["Ge", 0.2472, 0.0, 0.1598], ["Si", 0.0027, 0.75, 0.1598], ["Ge", 0.2472, 0.5, 0.1598], ["Si", 0.5027, 0.25, 0.1598], ["Ge", 0.7472, 0.0, 0.1598], ["Si", 0.5027, 0.75, 0.1598], ["Ge", 0.7472, 0.5, 0.1598], ["Si", 0.1223, 0.125, 0.1199], ["Ge", 0.3778, 0.375, 0.1199], ["Si", 0.1223, 0.625, 0.1199], ["Ge", 0.3778, 0.875, 0.1199], ["Si", 0.6223, 0.125, 0.1199], ["Ge", 0.8778, 0.375, 0.1199], ["Si", 0.6223, 0.625, 0.1199], ["Ge", 0.8778, 0.875, 0.1199], ["Si", 0.0056, 0.9966, 0.08], ["Ge", 0.2543, 0.2462, 0.0784], ["Si", 0.0062, 0.4933, 0.0802], ["Ge", 0.2502, 0.7475, 0.0795], ["Si", 0.5062, 0.9972, 0.0794], ["Ge", 0.7522, 0.2491, 0.0795], ["Si", 0.5038, 0.4973, 0.0785], ["Ge", 0.752, 0.7468, 0.0803], ["Si", 0.1251, 0.3702, 0.0392], ["Ge", 0.3857, 0.1189, 0.0375], ["Si", 0.126, 0.8726, 0.0399], ["Ge", 0.3836, 0.6288, 0.0385], ["Si", 0.6296, 0.3729, 0.0391], ["Ge", 0.8907, 0.1281, 0.0404], ["Si", 0.6276, 0.8696, 0.0404], ["Ge", 0.8832, 0.6191, 0.0422], ["Si", 0.0362, 0.2209, 0.9985], ["Ge", 0.2487, 0.997, 0.9967], ["Si", 0.0208, 0.7242, 0.0028], ["Ge", 0.2314, 0.5199, 0.0003], ["Si", 0.5396, 0.2228, 0.9998], ["Ge", 0.7487, 0.0124, 0.0027], ["Si", 0.5252, 0.7349, 0.998], ["Ge", 0.7418, 0.5188, 0.9986], ["O", 0.3835, 0.291, 0.5305], ["O", 0.6212, 0.2587, 0.6392], ["Ba", 0.0716, 0.4738, 0.7606], ["Si", 0.2474, 0.932, 0.653], ["O", 0.3868, 0.9186, 0.8619], ["O", 0.2558, 0.2407, 0.444], ["O", 0.7192, 0.2486, 0.4509], ["O", 0.3331, 0.5332, 0.6446], ["Si", 0.1342, 0.1627, 0.459], ["O", 0.1196, 0.6301, 0.9851], ["O", 0.3248, 0.6815, 0.5858], ["Si", 0.2598, 0.8002, 0.7084], ["O", 0.7875, 0.4906, 0.9529], ["O", 0.1677, 0.0421, 0.6407], ["O", 0.8598, 0.4085, 0.4143], ["O", 0.5011, 0.8268, 0.568], ["O", 0.9183, 0.0941, 0.7273], ["O", 0.8382, 0.9308, 0.4975], ["O", 0.9348, 0.7696, 0.9683], ["Si", 0.3585, 0.8275, 0.5819], ["Ba", 0.6097, 0.5278, 0.9073], ["O", 0.1362, 0.12, 0.9895], ["Ba", 0.8753, 0.179, 0.5054], ["O", 0.9386, 0.6026, 0.7165], ["Ba", 0.6935, 0.2032, 0.719], ["O", 0.1265, 0.0322, 0.7591], ["O", 0.4996, 0.1108, 0.6832], ["Si", 0.0183, 0.1407, 0.7579], ["O", 0.4779, 0.7781, 0.8035], ["O", 0.2714, 0.8982, 0.5545], ["O", 0.9588, 0.3948, 0.8946], ["O", 0.635, 0.1183, 0.9865], ["Si", 0.9953, 0.6091, 0.4843], ["Si", 0.7558, 0.5349, 0.7986], ["O", 0.432, 0.1512, 0.6091], ["O", 0.6958, 0.6726, 0.7952], ["O", 0.8396, 0.9918, 0.594], ["O", 0.6637, 0.4526, 0.8232], ["O", 0.6174, 0.6251, 0.9875], ["O", 0.4438, 0.4615, 0.5824], ["O", 0.9954, 0.1605, 0.8899], ["O", 0.8877, 0.7065, 0.4763], ["O", 0.359, 0.8885, 0.6253], ["O", 0.479, 0.4906, 0.5073], ["Si", 0.406, 0.5784, 0.6071], ["Ba", 0.0001, 0.1908, 0.6641], ["O", 0.1195, 0.0454, 0.428], ["O", 0.2679, 0.8943, 0.7974], ["Ba", 0.9053, 0.979, 0.8483], ["O", 0.8086, 0.9681, 0.9574], ["O", 0.4951, 0.2935, 0.9618], ["Ba", 0.4976, 0.2266, 0.4681], ["O", 0.6964, 0.6767, 0.5606], ["Si", 0.3995, 0.8979, 0.8172], ["Si", 0.8999, 0.8703, 0.9348], ["Si", 0.28, 0.4087, 0.6667], ["O", 0.2602, 0.4482, 0.7108], ["Ba", 0.6344, 0.1059, 0.5802], ["Si", 0.2581, 0.4171, 0.9124], ["O", 0.1625, 0.1023, 0.4997], ["Si", 0.9824, 0.4411, 0.5534], ["O", 0.1619, 0.3591, 0.6455], ["Ba", 0.2524, 0.4815, 0.4891], ["O", 0.2034, 0.5166, 0.8854], ["O", 0.6628, 0.9648, 0.7493], ["O", 0.3622, 0.8765, 0.4111], ["O", 0.1851, 0.7984, 0.6661], ["Ba", 0.5036, 0.2742, 0.8226], ["Ba", 0.2281, 0.1874, 0.5725], ["Si", 0.4825, 0.3914, 0.5419], ["Ba", 0.6884, 0.5543, 0.4938], ["O", 0.8906, 0.3306, 0.5629], ["O", 0.6095, 0.2879, 0.8932], ["Ba", 0.0522, 0.6033, 0.6479], ["O", 0.8909, 0.53, 0.8159], ["O", 0.1177, 0.3984, 0.5448], ["Si", 0.627, 0.0021, 0.7922], ["Ba", 0.2365, 0.874, 0.4844], ["O", 0.9289, 0.5057, 0.5106], ["Ba", 0.994, 0.6099, 0.8869], ["O", 0.8178, 0.8142, 0.9014], ["O", 0.6167, 0.3342, 0.5448], ["O", 0.4066, 0.4056, 0.4157], ["O", 0.7607, 0.4832, 0.7533], ["O", 0.4757, 0.0118, 0.7964], ["O", 0.4996, 0.3045, 0.7533], ["Ba", 0.3278, 0.1749, 0.7305], ["Si", 0.8107, 0.9036, 0.6301], ["O", 0.5944, 0.5913, 0.4166], ["Si", 0.6079, 0.7461, 0.589], ["O", 0.4345, 0.1257, 0.9092], ["O", 0.1721, 0.2952, 0.916], ["Ba", 0.5545, 0.8732, 0.6883], ["O", 0.4768, 0.8034, 0.9618], ["O", 0.2489, 0.6813, 0.4397], ["O", 0.1527, 0.7992, 0.7405], ["O", 0.3724, 0.7184, 0.7149], ["O", 0.3947, 0.3141, 0.6655], ["O", 0.0238, 0.9153, 0.9164], ["Si", 0.1382, 0.8962, 0.7767], ["Ba", 0.8292, 0.2903, 0.8448], ["Si", 0.0225, 0.2812, 0.9135], ["O", 0.5345, 0.6476, 0.6174], ["O", 0.1009, 0.6754, 0.5062], ["O", 0.9794, 0.2723, 0.9595], ["O", 0.2863, 0.4644, 0.9567], ["O", 0.7786, 0.9703, 0.6697], ["O", 0.704, 0.6487, 0.7019], ["Ba", 0.5768, 0.9203, 0.9074], ["O", 0.6703, 0.894, 0.8231], ["Ba", 0.928, 0.7836, 0.5581], ["O", 0.8115, 0.4333, 0.6804], ["Si", 0.4865, 0.257, 0.9154], ["Si", 0.6114, 0.7546, 0.8236], ["Ba", 0.2154, 0.0419, 0.9017], ["Si", 0.4861, 0.207, 0.6481], ["Si", 0.8033, 0.5452, 0.7106], ["O", 0.5182, 0.0221, 0.4427], ["O", 0.6729, 0.8413, 0.6179], ["O", 0.5979, 0.711, 0.8664], ["O", 0.3914, 0.3639, 0.8983], ["Ba", 0.8693, 0.8453, 0.7267], ["O", 0.0233, 0.8572, 0.8005], ["O", 0.3067, 0.9416, 0.6978], ["O", 0.0329, 0.5441, 0.4433], ["Si", 0.8409, 0.8421, 0.4621], ["O", 0.9584, 0.5486, 0.5845], ["O", 0.9316, 0.8902, 0.4278], ["O", 0.0183, 0.2445, 0.4556], ["Ba", 0.4963, 0.5222, 0.7293], ["O", 0.6834, 0.1251, 0.8082], ["O", 0.0885, 0.2536, 0.7376], ["O", 0.9065, 0.7943, 0.6333], ["O", 0.7137, 0.7956, 0.4429], ["Ba", 0.7284, 0.4494, 0.6093], ["O", 0.9707, 0.166, 0.8005]]}, "structure_after_r2scan": {"lattice_angstrom": [[11.106, 0.0, 0.0], [0.0, 11.106, 0.0], [0.0, 0.0, 34.743]], "sites_fractional": [["Si", 0.005, 0.9882, 0.3966], ["Ge", 0.2961, 0.298, 0.3924], ["Si", 0.9861, 0.4294, 0.4161], ["Ge", 0.266, 0.7593, 0.3972], ["Si", 0.4705, 0.9735, 0.4018], ["Ge", 0.7593, 0.2723, 0.405], ["Si", 0.5052, 0.5026, 0.3905], ["Ge", 0.7038, 0.7181, 0.3939], ["Si", 0.1191, 0.3823, 0.3621], ["Ge", 0.3891, 0.1271, 0.3596], ["Si", 0.1222, 0.8679, 0.357], ["Ge", 0.378, 0.6284, 0.3554], ["Si", 0.6286, 0.3696, 0.3573], ["Ge", 0.8728, 0.1255, 0.3642], ["Si", 0.6011, 0.8708, 0.3588], ["Ge", 0.8891, 0.6124, 0.3664], ["Si", 0.0018, 0.2479, 0.322], ["Ge", 0.2474, 0.0034, 0.3203], ["Si", 0.9945, 0.745, 0.3203], ["Ge", 0.2425, 0.5015, 0.3193], ["Si", 0.5058, 0.2497, 0.3182], ["Ge", 0.7433, 0.9976, 0.3222], ["Si", 0.4994, 0.7488, 0.3161], ["Ge", 0.7539, 0.5055, 0.3211], ["Si", 0.1223, 0.125, 0.2797], ["Ge", 0.3778, 0.375, 0.2797], ["Si", 0.1223, 0.625, 0.2797], ["Ge", 0.3778, 0.875, 0.2797], ["Si", 0.6223, 0.125, 0.2797], ["Ge", 0.8778, 0.375, 0.2797], ["Si", 0.6223, 0.625, 0.2797], ["Ge", 0.8778, 0.875, 0.2797], ["Si", 0.0027, 0.0, 0.2397], ["Ge", 0.2472, 0.25, 0.2397], ["Si", 0.0027, 0.5, 0.2397], ["Ge", 0.2472, 0.75, 0.2397], ["Si", 0.5027, 0.0, 0.2397], ["Ge", 0.7472, 0.25, 0.2397], ["Si", 0.5027, 0.5, 0.2397], ["Ge", 0.7472, 0.75, 0.2397], ["Si", 0.1223, 0.375, 0.1998], ["Ge", 0.3778, 0.125, 0.1998], ["Si", 0.1223, 0.875, 0.1998], ["Ge", 0.3778, 0.625, 0.1998], ["Si", 0.6223, 0.375, 0.1998], ["Ge", 0.8778, 0.125, 0.1998], ["Si", 0.6223, 0.875, 0.1998], ["Ge", 0.8778, 0.625, 0.1998], ["Si", 0.0027, 0.25, 0.1598], ["Ge", 0.2472, 0.0, 0.1598], ["Si", 0.0027, 0.75, 0.1598], ["Ge", 0.2472, 0.5, 0.1598], ["Si", 0.5027, 0.25, 0.1598], ["Ge", 0.7472, 0.0, 0.1598], ["Si", 0.5027, 0.75, 0.1598], ["Ge", 0.7472, 0.5, 0.1598], ["Si", 0.1223, 0.125, 0.1199], ["Ge", 0.3778, 0.375, 0.1199], ["Si", 0.1223, 0.625, 0.1199], ["Ge", 0.3778, 0.875, 0.1199], ["Si", 0.6223, 0.125, 0.1199], ["Ge", 0.8778, 0.375, 0.1199], ["Si", 0.6223, 0.625, 0.1199], ["Ge", 0.8778, 0.875, 0.1199], ["Si", 0.9996, 0.0022, 0.0801], ["Ge", 0.2475, 0.2518, 0.0787], ["Si", 0.0017, 0.4971, 0.0797], ["Ge", 0.2483, 0.7485, 0.08], ["Si", 0.5048, 0.999, 0.0801], ["Ge", 0.751, 0.251, 0.0798], ["Si", 0.4993, 0.501, 0.079], ["Ge", 0.7493, 0.7498, 0.0802], ["Si", 0.1215, 0.3756, 0.0378], ["Ge", 0.3958, 0.1346, 0.0389], ["Si", 0.1126, 0.8667, 0.0413], ["Ge", 0.381, 0.6328, 0.0381], ["Si", 0.6285, 0.3798, 0.0405], ["Ge", 0.8856, 0.131, 0.0387], ["Si", 0.6239, 0.8737, 0.0404], ["Ge", 0.8768, 0.6215, 0.0405], ["Si", 0.0293, 0.2289, 0.9979], ["Ge", 0.2249, 0.0283, 0.0169], ["Si", 0.0124, 0.7248, 0.0004], ["Ge", 0.2302, 0.5255, 0.0002], ["Si", 0.5449, 0.2366, 0.9994], ["Ge", 0.7407, 0.0149, 0.0026], ["Si", 0.5193, 0.7435, 0.9984], ["Ge", 0.7308, 0.5217, 0.9977], ["O", 0.4274, 0.2622, 0.5365], ["O", 0.6063, 0.2969, 0.646], ["Ba", 0.0237, 0.464, 0.757], ["Si", 0.2074, 0.9548, 0.645], ["O", 0.3658, 0.9362, 0.8612], ["O", 0.2563, 0.244, 0.4409], ["O", 0.7236, 0.2379, 0.4528], ["O", 0.2922, 0.549, 0.6362], ["Si", 0.1207, 0.1916, 0.4493], ["O", 0.1173, 0.635, 0.9851], ["O", 0.2921, 0.7006, 0.5772], ["Si", 0.2209, 0.8435, 0.705], ["O", 0.7641, 0.485, 0.9517], ["O", 0.1252, 0.0569, 0.6284], ["O", 0.8403, 0.414, 0.4124], ["O", 0.4757, 0.8426, 0.5659], ["O", 0.9082, 0.0926, 0.7285], ["O", 0.8549, 0.9207, 0.4952], ["O", 0.9337, 0.7719, 0.9647], ["Si", 0.3302, 0.8463, 0.5751], ["Ba", 0.5902, 0.5433, 0.9082], ["O", 0.1351, 0.1263, 0.9879], ["Ba", 0.8764, 0.1669, 0.5077], ["O", 0.8975, 0.6259, 0.7163], ["Ba", 0.6883, 0.226, 0.7259], ["O", 0.1058, 0.0674, 0.7742], ["O", 0.4872, 0.1527, 0.6924], ["Si", 0.0001, 0.163, 0.7564], ["O", 0.4624, 0.7917, 0.8047], ["O", 0.2538, 0.9199, 0.5453], ["O", 0.9556, 0.4172, 0.8958], ["O", 0.631, 0.1257, 0.9859], ["Si", 0.9761, 0.6045, 0.4856], ["Si", 0.7362, 0.5528, 0.8008], ["O", 0.4183, 0.1765, 0.619], ["O", 0.6802, 0.6911, 0.7952], ["O", 0.7872, 0.9879, 0.5881], ["O", 0.6451, 0.4752, 0.8272], ["O", 0.6128, 0.6353, 0.9871], ["O", 0.3794, 0.4742, 0.5699], ["O", 0.9909, 0.1833, 0.8861], ["O", 0.8736, 0.6955, 0.4691], ["O", 0.3187, 0.9038, 0.6187], ["O", 0.4717, 0.4658, 0.4999], ["Si", 0.3649, 0.5905, 0.5982], ["Ba", 0.9725, 0.2113, 0.6612], ["O", 0.0998, 0.073, 0.4211], ["O", 0.2532, 0.8972, 0.7947], ["Ba", 0.8885, 0.998, 0.849], ["O", 0.7914, 0.9649, 0.9565], ["O", 0.4963, 0.3092, 0.9623], ["Ba", 0.4932, 0.231, 0.465], ["O", 0.6757, 0.7019, 0.5601], ["Si", 0.3808, 0.9111, 0.8167], ["Si", 0.8931, 0.8792, 0.9339], ["Si", 0.2521, 0.4272, 0.6627], ["O", 0.2066, 0.4838, 0.7029], ["Ba", 0.617, 0.1625, 0.5833], ["Si", 0.2548, 0.4302, 0.912], ["O", 0.1027, 0.1449, 0.492], ["Si", 0.9631, 0.4431, 0.5555], ["O", 0.1546, 0.3497, 0.6397], ["Ba", 0.2472, 0.5244, 0.4947], ["O", 0.206, 0.5276, 0.8831], ["O", 0.6432, 0.9795, 0.7487], ["O", 0.3532, 0.8916, 0.4125], ["O", 0.1456, 0.8269, 0.6631], ["Ba", 0.4852, 0.3017, 0.8241], ["Ba", 0.2222, 0.2224, 0.5759], ["Si", 0.4776, 0.3983, 0.5416], ["Ba", 0.669, 0.5741, 0.496], ["O", 0.8868, 0.3201, 0.5635], ["O", 0.6007, 0.2879, 0.8928], ["Ba", 0.0304, 0.6198, 0.6511], ["O", 0.8718, 0.5467, 0.8176], ["O", 0.1015, 0.4172, 0.5441], ["Si", 0.6064, 0.0187, 0.7914], ["Ba", 0.1735, 0.8931, 0.4803], ["O", 0.9019, 0.512, 0.5141], ["Ba", 0.9957, 0.6307, 0.8797], ["O", 0.8223, 0.8241, 0.8978], ["O", 0.6136, 0.3997, 0.5573], ["O", 0.4073, 0.4108, 0.4135], ["O", 0.7409, 0.4924, 0.7568], ["O", 0.4552, 0.0248, 0.7953], ["O", 0.4543, 0.3488, 0.7578], ["Ba", 0.3055, 0.1985, 0.7344], ["Si", 0.7675, 0.9143, 0.6281], ["O", 0.5974, 0.5951, 0.4148], ["Si", 0.5765, 0.7589, 0.5878], ["O", 0.4227, 0.1335, 0.9157], ["O", 0.1661, 0.3113, 0.9167], ["Ba", 0.5145, 0.9232, 0.6864], ["O", 0.4659, 0.8107, 0.9622], ["O", 0.2357, 0.7005, 0.4422], ["O", 0.1135, 0.8571, 0.7369], ["O", 0.3329, 0.7618, 0.7133], ["O", 0.3806, 0.3544, 0.6709], ["O", 0.0142, 0.9415, 0.9191], ["Si", 0.1174, 0.9212, 0.7802], ["Ba", 0.8104, 0.3141, 0.8486], ["Si", 0.0171, 0.2992, 0.9125], ["O", 0.4985, 0.6463, 0.6085], ["O", 0.0735, 0.6831, 0.5075], ["O", 0.9743, 0.2741, 0.9579], ["O", 0.2872, 0.4815, 0.9553], ["O", 0.7419, 0.9964, 0.6655], ["O", 0.6663, 0.5866, 0.6904], ["Ba", 0.5612, 0.9329, 0.9086], ["O", 0.6523, 0.9139, 0.8231], ["Ba", 0.9026, 0.7856, 0.56], ["O", 0.8379, 0.4103, 0.692], ["Si", 0.48, 0.2642, 0.9169], ["Si", 0.5966, 0.7729, 0.8242], ["Ba", 0.2037, 0.059, 0.903], ["Si", 0.4736, 0.2436, 0.656], ["Si", 0.7833, 0.5335, 0.7119], ["O", 0.5288, 0.0299, 0.4387], ["O", 0.632, 0.8384, 0.6229], ["O", 0.5878, 0.7301, 0.8673], ["O", 0.3863, 0.3702, 0.8986], ["Ba", 0.8488, 0.8674, 0.721], ["O", 0.0122, 0.8692, 0.8061], ["O", 0.2668, 0.9817, 0.6894], ["O", 0.0279, 0.5258, 0.4492], ["Si", 0.8438, 0.8387, 0.4581], ["O", 0.9346, 0.5446, 0.5886], ["O", 0.9424, 0.8897, 0.4261], ["O", 0.0244, 0.2961, 0.4349], ["Ba", 0.4528, 0.5496, 0.7261], ["O", 0.66, 0.1459, 0.8053], ["O", 0.0774, 0.2555, 0.7295], ["O", 0.8681, 0.8095, 0.6348], ["O", 0.7147, 0.8098, 0.4376], ["Ba", 0.7087, 0.4933, 0.6195], ["O", 0.9384, 0.2346, 0.7915]]}, "definitions": "The barrier for holes is the channel's valence edge less the insulator's, and that for electrons is the insulator's conduction edge less the channel's. By our own rule, the glass's valence edge passes over one filled level for every 20 anions, which in oxides usually puts it 0.2 to 0.7 eV under the highest, and with nitrogen can put it further. Its conduction edge passes over up to as many empty levels that are spread over fewer than ten atoms.", "run_times": ["r²SCAN and HSE06 on the channel's crystal in our DFT code (8 atoms): 40 s on 16 vCPUs (AMD EPYC).", "melt, quench and vibrations of the glass with PET-MAD, 6 runs (105 atoms): 1,019 to 1,570 s each on 4 vCPUs (AMD EPYC, Intel Xeon).", "r²SCAN relaxation of the glass in our DFT code, 6 runs (105 atoms): 133 to 418 s each on 16 vCPUs (AMD EPYC).", "levels of the glass in our DFT code, once with HSE06 and twice with dielectric-dependent PBE0, 6 runs (105 atoms): 228 to 705 s each on 16 vCPUs (AMD EPYC, Intel Xeon).", "melt and quench of the insulator on the channel with PET-MAD, 10 runs (224 atoms): 584 to 1,225 s each on 16 vCPUs (AMD EPYC, Intel Xeon).", "r²SCAN relaxation of the stack in our DFT code, 10 runs (224 atoms): 192 to 566 s each on 16 vCPUs (Intel Xeon)."]}